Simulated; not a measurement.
{"material": "amorphous Ca₀.₈Al₀.₂O₁.₁ on GaN", "family": "amorphous insulators on GaN and silicon carbide", "design": {"channel": "GaN", "host": "Ca", "guest": "Al", "share": 0.2, "nitrogen": 0}, "what": "one cell of amorphous Ca₀.₈Al₀.₂O₁.₁", "formula": "Al10Ca40O55", "method": "Quenched from the melt with the learned potential PET-MAD, which also gave the vibrations, and relaxed with its cell in r²SCAN (our DFT code). The gap with vibrations is from one snapshot, so its difference from the gap at rest is noisy. A gap is at Γ. It passes over one filled level for every 20 anions, and up to as many empty ones that are spread over fewer than ten atoms. Our DFT code is version 0.2.0, and VASP is version 6.6.1, in our patched build r10. PET-MAD gives forces in two ways, as the gradient of its energy and by a quicker direct prediction, which needn't agree with it. This cell was quenched with the gradient, and the glasses in the method's own check against measurements with the direct forces. The optical permittivity is from r²SCAN in VASP.", "check_against_measurements": {"summary": "Barriers for holes were compared with 18 photoemission values from three groups, mostly of simple oxides on GaN. A change of insulator within one group's values was 0.63 eV off, against 1.03 eV for predicting no change, but among the metal oxides alone it was hardly better than predicting no change. Barriers for electrons failed the same check (1.6 eV off, no better than no change), and oxynitrides, the interface's own dipole and the other properties are unchecked.", "properties": {"barrier for holes": {"bar": "missed, with an error in a change of 0.63 eV, where 0.5 was allowed and predicting no change gives 1.03", "least_change_taken_as_resolved": "0.65 eV"}}, "failed": {"barrier for electrons": "an error in a change of 1.63 eV, against a bar of 0.50 and 1.60 for predicting no change"}}, "known_limit": "Against 12 measured cases on GaN and SiC, ten of this method's conduction edges were within about 0.8 eV, as often high as low. MgO's was about 3 eV too low, and that of an oxide of Al and Ti 1.5 eV too high. So a change in the barrier for electrons between insulators was no better than predicting none.", "caveats": ["By our own rule, a cell is partly crystallised if its cations' strongest Bragg peak is over half a perfect crystal's. Glassy ones have 0.15 to 0.4 of it, and some lie between.", "The hybrid's gaps of these glasses can miss those of real films by about 2 eV either way. Silica's is 9.9 eV against a measured 8.9 (Afanas'ev and Stesmans, 2000), and MgO's barriers on GaN are 2.3 eV for holes and 0.1 for electrons, against a measured 1.2 and 2.8 (Supardan and colleagues, 2019)."], "quench_ps": 13.8, "partly_crystallised": false, "density_g_cm3": 2.91, "optical_permittivity_zz": 3.118, "gap_ev": {"r2scan": 3.406, "hse06": 4.363, "dielectric_dependent_pbe0": 5.704, "dielectric_dependent_pbe0_with_vibrations": 5.568}, "cations": {"Al": {"anions_around": 4.0, "median_bond_angstrom": 1.774}, "Ca": {"anions_around": 5.325, "median_bond_angstrom": 2.347}}, "largest_force_left_ev_angstrom": 0.022, "structure_from_learned_potential": {"lattice_angstrom": [[11.686, 0.0, 0.0], [0.0, 11.686, 0.0], [0.0, 0.0, 11.686]], "sites_fractional": [["O", 0.7579, 0.2307, 0.2344], ["Al", 0.4926, 0.9393, 0.4607], ["Ca", 0.0437, 0.1489, 0.5873], ["Ca", 0.8688, 0.5805, 0.1816], ["Al", 0.3909, 0.6732, 0.3897], ["O", 0.2071, 0.5212, 0.7694], ["O", 0.2365, 0.963, 0.2447], ["Al", 0.2112, 0.3115, 0.4252], ["Ca", 0.5951, 0.563, 0.8181], ["O", 0.0625, 0.9635, 0.5033], ["Ca", 0.5403, 0.0226, 0.7242], ["O", 0.6668, 0.4634, 0.9701], ["Ca", 0.5871, 0.5958, 0.1139], ["Ca", 0.627, 0.5677, 0.3939], ["O", 0.9541, 0.4487, 0.0307], ["O", 0.5459, 0.2415, 0.9925], ["Ca", 0.8172, 0.5067, 0.6162], ["O", 0.1921, 0.7538, 0.0142], ["O", 0.5436, 0.1988, 0.6294], ["Ca", 0.7924, 0.3647, 0.0713], ["O", 0.6911, 0.4672, 0.2241], ["Ca", 0.7414, 0.0455, 0.3299], ["Ca", 0.2374, 0.8833, 0.4252], ["O", 0.9166, 0.7136, 0.0316], ["O", 0.2938, 0.2718, 0.9543], ["O", 0.5276, 0.279, 0.2939], ["O", 0.8221, 0.2213, 0.9504], ["Ca", 0.3122, 0.4662, 0.9319], ["O", 0.5667, 0.8913, 0.5824], ["O", 0.4055, 0.1189, 0.8236], ["O", 0.0317, 0.1789, 0.7733], ["Ca", 0.8842, 0.1178, 0.1026], ["Ca", 0.9308, 0.3403, 0.8367], ["Ca", 0.0533, 0.8048, 0.6333], ["O", 0.4614, 0.5989, 0.2782], ["Ca", 0.3764, 0.0796, 0.2694], ["O", 0.0575, 0.1937, 0.1186], ["O", 0.2468, 0.6981, 0.3561], ["Ca", 0.8912, 0.8537, 0.1623], ["O", 0.9437, 0.5153, 0.7628], ["Ca", 0.5658, 0.8464, 0.2225], ["Ca", 0.5919, 0.1401, 0.1451], ["O", 0.9459, 0.7193, 0.3007], ["O", 0.7027, 0.9767, 0.147], ["O", 0.3716, 0.0246, 0.489], ["O", 0.4467, 0.7839, 0.0758], ["Ca", 0.2879, 0.9817, 0.7538], ["Al", 0.5363, 0.3899, 0.9746], ["O", 0.8646, 0.1119, 0.4895], ["Ca", 0.8506, 0.6804, 0.8455], ["Ca", 0.8858, 0.0503, 0.8152], ["Al", 0.8172, 0.7414, 0.373], ["O", 0.4313, 0.6105, 0.5213], ["O", 0.0763, 0.2461, 0.4293], ["Ca", 0.2543, 0.7251, 0.8303], ["Ca", 0.67, 0.2372, 0.8328], ["O", 0.821, 0.8808, 0.4369], ["Ca", 0.721, 0.2262, 0.5703], ["O", 0.7203, 0.6413, 0.7091], ["O", 0.696, 0.0449, 0.8153], ["Ca", 0.3889, 0.2804, 0.7258], ["Ca", 0.2896, 0.9212, 0.0555], ["O", 0.4528, 0.4643, 0.0699], ["O", 0.2839, 0.2347, 0.318], ["O", 0.2897, 0.3067, 0.5575], ["Ca", 0.7152, 0.9175, 0.9592], ["Al", 0.0732, 0.5742, 0.7237], ["O", 0.4147, 0.077, 0.081], ["O", 0.4264, 0.6467, 0.8572], ["Al", 0.933, 0.9843, 0.4324], ["O", 0.9677, 0.4556, 0.2873], ["Ca", 0.4406, 0.7556, 0.6523], ["Ca", 0.2682, 0.5135, 0.5697], ["Al", 0.4875, 0.7673, 0.929], ["Ca", 0.0683, 0.5982, 0.9913], ["Al", 0.6656, 0.3379, 0.2988], ["Ca", 0.1142, 0.1073, 0.2749], ["Ca", 0.9038, 0.3023, 0.3681], ["O", 0.7129, 0.7231, 0.2606], ["O", 0.0801, 0.6057, 0.5765], ["O", 0.7765, 0.65, 0.4815], ["Ca", 0.0389, 0.8523, 0.93], ["Ca", 0.3698, 0.4121, 0.2366], ["O", 0.7193, 0.368, 0.4377], ["O", 0.2539, 0.8186, 0.6514], ["Ca", 0.0796, 0.5909, 0.3784], ["O", 0.4867, 0.3991, 0.8325], ["O", 0.8925, 0.8608, 0.7405], ["O", 0.4457, 0.8154, 0.3895], ["O", 0.2239, 0.4541, 0.385], ["Al", 0.4068, 0.1728, 0.9641], ["Ca", 0.7458, 0.8068, 0.6163], ["O", 0.2119, 0.5099, 0.0981], ["O", 0.1807, 0.9805, 0.9041], ["O", 0.9024, 0.9669, 0.9932], ["Ca", 0.1338, 0.1617, 0.9413], ["O", 0.0633, 0.7031, 0.8049], ["O", 0.4357, 0.8711, 0.8298], ["Ca", 0.4411, 0.2094, 0.4697], ["Ca", 0.0859, 0.3804, 0.1556], ["Ca", 0.2923, 0.6725, 0.1565], ["O", 0.5556, 0.0163, 0.3449], ["O", 0.9369, 0.016, 0.2832], ["O", 0.636, 0.7386, 0.9403], ["O", 0.7875, 0.3284, 0.7049]]}, "structure_after_r2scan": {"lattice_angstrom": [[11.915, 0.248, -0.368], [0.248, 11.66, 0.03], [-0.368, 0.03, 11.322]], "sites_fractional": [["O", 0.7567, 0.2458, 0.2531], ["Al", 0.506, 0.9337, 0.4495], ["Ca", 0.0559, 0.166, 0.6092], ["Ca", 0.8465, 0.6176, 0.1801], ["Al", 0.4009, 0.6829, 0.3748], ["O", 0.2306, 0.5058, 0.7413], ["O", 0.2017, 0.9572, 0.2414], ["Al", 0.2217, 0.3187, 0.4096], ["Ca", 0.5837, 0.4935, 0.7575], ["O", 0.0848, 0.9795, 0.5194], ["Ca", 0.5518, 0.0136, 0.7166], ["O", 0.6282, 0.4609, 0.9664], ["Ca", 0.5426, 0.5877, 0.1039], ["Ca", 0.6434, 0.6004, 0.3974], ["O", 0.8841, 0.4932, 0.0094], ["O", 0.5235, 0.2339, 0.0023], ["Ca", 0.821, 0.5227, 0.6258], ["O", 0.1344, 0.7601, 0.0671], ["O", 0.5575, 0.1976, 0.6303], ["Ca", 0.7705, 0.3766, 0.0844], ["O", 0.6767, 0.4859, 0.2291], ["Ca", 0.7498, 0.0443, 0.3404], ["Ca", 0.2462, 0.8776, 0.4468], ["O", 0.8787, 0.7416, 0.0066], ["O", 0.2742, 0.2235, 0.9716], ["O", 0.54, 0.2977, 0.3136], ["O", 0.8045, 0.2314, 0.9636], ["Ca", 0.267, 0.4073, 0.9179], ["O", 0.5937, 0.8848, 0.5687], ["O", 0.4104, 0.107, 0.8158], ["O", 0.0156, 0.1955, 0.7923], ["Ca", 0.874, 0.1228, 0.1167], ["Ca", 0.9063, 0.3495, 0.8539], ["Ca", 0.0696, 0.8007, 0.6288], ["O", 0.4431, 0.5946, 0.2617], ["Ca", 0.3592, 0.0464, 0.2655], ["O", 0.0381, 0.2135, 0.1348], ["O", 0.2538, 0.6907, 0.3757], ["Ca", 0.0192, 0.8681, 0.1778], ["O", 0.9739, 0.4923, 0.751], ["Ca", 0.5834, 0.8622, 0.1878], ["Ca", 0.5833, 0.1475, 0.169], ["O", 0.9507, 0.7384, 0.3034], ["O", 0.7091, 0.9994, 0.1499], ["O", 0.3855, 0.0122, 0.4948], ["O", 0.3885, 0.7402, 0.0207], ["Ca", 0.3041, 0.957, 0.7515], ["Al", 0.5048, 0.3829, 0.9702], ["O", 0.8818, 0.1333, 0.5144], ["Ca", 0.7522, 0.6265, 0.9153], ["Ca", 0.8866, 0.0587, 0.812], ["Al", 0.8314, 0.766, 0.384], ["O", 0.466, 0.6185, 0.5059], ["O", 0.0922, 0.2622, 0.4414], ["Ca", 0.2828, 0.683, 0.8202], ["Ca", 0.6526, 0.2184, 0.8494], ["O", 0.8426, 0.8993, 0.4584], ["Ca", 0.7265, 0.249, 0.5827], ["O", 0.7008, 0.6463, 0.7215], ["O", 0.7069, 0.0289, 0.8232], ["Ca", 0.3888, 0.2621, 0.7002], ["Ca", 0.2715, 0.8922, 0.0585], ["O", 0.4117, 0.4524, 0.0598], ["O", 0.2925, 0.2186, 0.3177], ["O", 0.3215, 0.3395, 0.5273], ["Ca", 0.7607, 0.9032, 0.9851], ["Al", 0.0911, 0.5603, 0.7092], ["O", 0.4246, 0.0396, 0.085], ["O", 0.475, 0.64, 0.8241], ["Al", 0.9477, 0.0031, 0.4565], ["O", 0.9497, 0.4725, 0.2754], ["Ca", 0.4989, 0.7419, 0.6569], ["Ca", 0.2849, 0.5454, 0.5491], ["Al", 0.4944, 0.76, 0.9183], ["Ca", 0.0226, 0.6087, 0.9627], ["Al", 0.6714, 0.359, 0.3149], ["Ca", 0.1109, 0.1203, 0.2925], ["Ca", 0.9118, 0.3179, 0.3742], ["O", 0.7128, 0.7447, 0.2836], ["O", 0.0891, 0.6055, 0.5612], ["O", 0.8044, 0.6707, 0.4973], ["Ca", 0.0314, 0.8473, 0.9014], ["Ca", 0.3836, 0.4, 0.2458], ["O", 0.7382, 0.396, 0.4541], ["O", 0.2738, 0.7927, 0.6443], ["Ca", 0.0754, 0.595, 0.3677], ["O", 0.4542, 0.3793, 0.824], ["O", 0.9294, 0.889, 0.7267], ["O", 0.4486, 0.8259, 0.3548], ["O", 0.2087, 0.4461, 0.324], ["Al", 0.4005, 0.143, 0.9663], ["Ca", 0.7727, 0.816, 0.6369], ["O", 0.1652, 0.5024, 0.0409], ["O", 0.187, 0.9574, 0.8916], ["O", 0.9453, 0.9897, 0.0002], ["Ca", 0.1116, 0.1306, 0.9626], ["O", 0.0923, 0.6889, 0.7958], ["O", 0.4695, 0.8684, 0.8129], ["Ca", 0.4564, 0.1984, 0.4554], ["Ca", 0.0767, 0.3944, 0.1606], ["Ca", 0.2671, 0.6317, 0.1378], ["O", 0.5566, 0.0307, 0.3439], ["O", 0.9446, 0.0319, 0.3021], ["O", 0.6209, 0.7543, 0.0101], ["O", 0.7432, 0.3663, 0.7303]]}, "run_times": ["r²SCAN and HSE06 on the channel's crystal in our DFT code (4 atoms): 11 s on 16 vCPUs (Intel Xeon).", "melt and quench of the insulator on the channel with PET-MAD, 10 runs (303 atoms): 1,253 to 3,545 s each on 16 vCPUs (AMD EPYC).", "r²SCAN relaxation of the stack in our DFT code, 10 runs (393 atoms): 460 to 1,473 s each on 16 vCPUs (AMD EPYC, Intel Xeon).", "melt, quench and vibrations of the glass with PET-MAD, on its energy's gradient, 6 runs (105 atoms): 3,634 to 4,591 s each on 4 vCPUs (AMD EPYC).", "r²SCAN relaxation of the glass in our DFT code, 6 runs (105 atoms): 184 to 454 s each on 16 vCPUs (AMD EPYC, Intel Xeon).", "levels of the glass in our DFT code, once with HSE06 and twice with dielectric-dependent PBE0, 6 runs (105 atoms): 200 to 403 s each on 16 vCPUs (AMD EPYC, Intel Xeon)."]}